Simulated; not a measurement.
{"property": "adsorption energy", "adsorbate": "O3", "adsorbate_name": "ozone", "adsorbate_formula": "O3", "surface": "dried amorphous SiO₂, with strained, exposed Si and 1.4 free OH per nm²", "series": ["Adsorption of oxidants on dried amorphous SiO₂, with strained, exposed Si and 1.4 free OH per nm², changing the oxidant", "Adsorption of O3 on amorphous SiO₂, changing how the surface is ended"], "definition": "The energy of the slab with one adsorbate, less those of the relaxed clean slab and the free adsorbate, so that a negative one means binding. It has no zero-point, thermal or spin–orbit term.", "method": "Plane-wave PAW DFT, with a dipole correction and Gaussian smearing of 0.01 eV, extrapolated to none. r²SCAN+rVV10 relaxed the slabs at a cutoff of 570 eV with the Γ point. rev-vdW-DF2, RPBE-D3, HSE06-D3 and ωB97M-V are self-consistent single points on those structures, at 510 eV (570 for ωB97M-V). D3 is the dftd3 library's, with zero damping for RPBE and Becke–Johnson damping for HSE06. The free adsorbate is in a box, at Γ. The DFT code's cutoffs are the middle of a smooth edge, and its single points have its search for lower electronic states. Its runs with the adsorbate are spin-polarised, with a free moment.", "slab": "The slab was cut from a glass that the learned potential PET-MAD-S 1.6 quenched from the melt, and that r²SCAN+rVV10 relaxed to zero stress. Its lower part is held, and the cut bonds there are capped with H or OH. That potential chose which silanols to condense, and annealed the top, and r²SCAN+rVV10 then chose among several forms. Its cell has 58 O, 29 Si and 8 H, and one adsorbate on one side, which is 0.69 per nm².", "search": "The learned potential PET-MAD with D3 proposed poses from 80 starts and 24 further moves. DFT took a few steps in 6 trials, and went on to relax 2. The search was for the whole molecule, and didn't look for its reactions, whose products may lie much lower. Starts were put in contact, so a barrier may lie between the gas and a structure here.", "known_errors": "Against 14 measured energies of small molecules on hydroxylated silica, r²SCAN+rVV10 failed our check. It missed them by 0.51 eV on average (95% of their mean), mostly binding too strongly, and changes between like cases by 0.30 eV (326%). The other methods' errors in the energies were 83% in rev-vdW-DF2, 78% in RPBE-D3, 101% in HSE06-D3 and 93% in ωB97M-V. All but one of those cases set a powder against the best site of a small patch of glass, which has deep hollows and strained Si. They leave out additions across a Si–O bond, by a rule made after the first results. On quartz, the one crystal, r²SCAN+rVV10's error was 5%. In 76 adsorptions of molecules on silicon and, less often, its oxide and nitride, mostly weak ones, the mean differences from our values corrected to CCSD(T) were 8% (0.05 eV) for r²SCAN+rVV10, 10% for rev-vdW-DF2, 12% for ωB97M-V, 15% for RPBE-D3 and 17% for HSE06-D3. In 70 random cases, two searches that were at least as thorough as this one differed by over 0.05 eV in five (by up to 1.2 eV, or about 50%), and in a sixth only one of them found a minimum with the molecule whole. So a lower structure is missed in a few per cent or more. In 25 cases, 1.3 to 2 times the area moved the energy by 0.02 eV on average (1%), and 0.19 at most. In 27 cases on nine crystalline faces, a slab half as thick again moved it by 0.01 eV on average (1%) and 0.08 at most, but on rutile TiO₂(110) the thickness moved it by up to 0.3 eV (12%). ", "notes": ["This is one patch of 1.5 nm² of one glass, whose sites differ from each other and from other patches'. It has strained small rings, and hollows about 5 Å deep. Its two silanols are a vicinal pair, with no hydrogen bond. One top Si is strongly flattened, and may be unusually reactive.", "The energies here count from a higher, metastable form."], "in_r²SCAN+rVV10": {"geometry": {"about": "A bond here is a distance within 0.4 Å of the sum of two covalent radii, or 0.3 Å with H.", "binding": "1 of its O is bonded to 1 Si of the surface.", "bonds_to_the_surface": {"adsorbate O (which had bonds to 1 O) to surface Si (which had bonds to 4 O)": {"ang": [1.75], "bond_index_ICOBI": [0.58]}}, "height_of_its_lowest_O_over_the_outermost_O_ang": 0.26, "its_most_changed_bonds_free_and_adsorbed_ang": {"O–O": [[1.257, 1.457], [1.257, 1.228]]}, "largest_move_in_the_slab_but_for_H_ang": {"O": 0.41}, "shortest_distance_to_its_periodic_images_ang": 10.36}, "parts_of_the_energy_eV": {"straining_the_slab": 1.43, "straining_the_adsorbate": 0.51, "joining_the_two_in_those_shapes": -2.66}, "rVV10's_term_within_the_whole_eV": -0.15, "bader_charges_e": {"net_on_the_adsorbate's_atoms": -0.54, "at_its_closest_bonds_before_and_after": {"adsorbate O (which had bonds to 1 O)": [-0.12, -0.68], "surface Si (which had bonds to 4 O)": [3.31, 3.34]}}, "dipole_of_the_free_adsorbate_debye": 0.65, "shift_of_the_vacuum_level_on_adsorption_eV": -0.15, "moments_muB": {"free_adsorbate": 0.0, "clean_slab": 0.0, "slab_with_the_adsorbate": 0.0, "of_which_on_the_adsorbate_by_hirshfeld": -0.57, "largest_on_an_atom_of_the_slab": {"O": 0.27}}, "vibrations": {"about": "Harmonic and unscaled. The slab is fixed but for atoms bonded to the adsorbate (unless 6.5 or more times as heavy as their partner), so some modes are partly the slab's. The zero-point change is with all of it fixed. The adsorbed list has only modes with over 12% of their kinetic energy on the adsorbate. Modes against the surface are rough, and those under 100 cm⁻¹ aren't listed.", "free_per_cm": [1244, 1152, 749], "adsorbed_per_cm": [1281, 786, 642, 522, 482, 328, 294, 193, 163, 113], "change_of_zero_point_energy_on_adsorption_eV": 0.05}, "other_relaxed_structures": [{"binding": "1 of its O is bonded to 1 Si of the surface.", "closest_bonds": ["adsorbate O (which had bonds to 1 O) to surface Si (which had bonds to 4 O), 1.90 Å"], "energy_from_the_same_zero_eV": -0.55}], "structure": {"about": "In Å, from the slab's nearest atom, with z along the outward normal.", "cell_ang": [[12.048, 0.0, 0.0], [-0.184, 12.041, 0.0], [0.0, 0.0, 27.0]], "adsorbate": ["O 0.76 -0.19 1.56", "O 0.18 0.53 2.69", "O -1.03 0.73 2.62"], "nearest_atoms_of_the_slab": ["Si 0.00 0.00 0.00", "O -0.68 1.58 0.46", "O 0.97 -1.29 -0.52", "O -1.53 -0.74 0.07", "O 0.91 1.06 -0.99", "O -3.21 1.21 0.46", "Si -2.07 2.39 0.15", "Si -3.13 -0.35 -0.12", "O -1.75 3.87 0.77", "Si 2.15 -1.76 -1.55"]}}, "orbital_levels_from_the_vacuum_eV": {"about": "A thin slab's edges differ from a thick crystal's, and may be those of either face. An empty level within 1.2 eV of the vacuum is left out.", "r²SCAN+rVV10": {"clean_slab_over_the_whole_zone": {"highest_filled": -8.0, "lowest_empty": -2.19}, "free_adsorbate": {"highest_filled": -8.2, "lowest_empty": -6.0}, "with_the_adsorbate_on_the_mesh": {"highest_filled": -7.7, "lowest_empty": -7.07, "shares_of_those_on_the_adsorbate": [0.55, 0.39]}}, "HSE06": {"clean_slab_over_the_whole_zone": {"highest_filled": -8.93, "lowest_empty": -2.01}, "free_adsorbate": {"highest_filled": -9.38, "lowest_empty": -5.45}, "with_the_adsorbate_on_the_mesh": {"highest_filled": -8.37, "lowest_empty": -7.04, "shares_of_those_on_the_adsorbate": [0.61, 0.32]}}}, "runs_below": "They are those on the slab with its adsorbate, and any that ran out of memory. The references' had like inputs, and are left out with their warnings. The first steps were stopped after six on purpose, which the DFT code can call a failure.", "run_times": ["search for poses with the learned potential PET-MAD-S 1.6.0 and D3 (98 atoms): 1,244 s on 16 vCPUs (AMD EPYC).", "r²SCAN+rVV10 first steps from several poses in the DFT code, 2 runs (98 atoms): 130 to 242 s each on 8 vCPUs (AMD EPYC).", "r²SCAN+rVV10 relaxation, 3 runs (98 atoms): 75 to 400 s each on 8 vCPUs (AMD EPYC, Intel Xeon).", "r²SCAN+rVV10 forces at displaced structures, for vibrations, in the DFT code, 2 runs (98 atoms): 798 to 1,214 s each on 8 vCPUs (AMD EPYC).", "r²SCAN+rVV10 single point, 3 runs (98 atoms): 189 to 457 s each on 8 vCPUs (AMD EPYC).", "rev-vdW-DF2 and RPBE single points (98 atoms): 504 s on 8 vCPUs (AMD EPYC).", "HSE06 single point (98 atoms): 34 s on one H200.", "ωB97M-V single point (98 atoms): 85 s on one H200."]}